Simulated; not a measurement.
{"material": "amorphous SiO₂/largely crystalline HfO₂ with an oxide layer of 75% Ho and 25% Ti", "family": "dipole layers between amorphous silica and largely crystalline hafnia", "design": {"dopant": "Ti", "codopant": "Ho", "share": 75}, "added_cations_1e14_per_cm2": {"Ho": 5.44, "Ti": 1.81}, "method": "Learned potentials made this structure. NEP89 quenched the two films, and PET-MAD relaxed them, and then, with every mass set to 25 u, melted the middle of the stack at 5000 K, held it at 3200 K for 4.5 ps, cooled it to 1400 K in 9 ps and then to 100 K, and relaxed it. r²SCAN in our DFT code at 500 eV (PAW, Γ point, dipole correction) then relaxed it for up to 12 steps, towards 0.12 eV/Å. Atoms tagged 0 stayed where the potentials put them, and those tagged 2 moved as one body. The undoped stacks' and crystalline oxides' values were calculated beforehand in our DFT code, with the same PAW files. A threshold shift is the vacuum step of a blank, which is the same stack with a layer of HfO₂, less this stack's. The learned potential is poor for open 4f shells, so it melted Y in place of Ho, and only the DFT relaxation tells the two apart. There Ho is trivalent, with its 4f electrons held in the core, so their levels are left out of the gap.", "check_against_measurements": "This method missed its check: for six elements, differences between mean shifts were 0.32 V off, where 0.25 was allowed and predicting no change gives 0.44. That supports a large change's direction, and not its size. The other quantities are unchecked. No measured shift was compared for Ho. Measured with Ti alone, in other stacks: about +0.25 V for 1 nm of its oxide (Maeng et al., Applied Physics Letters 96, 082905, 2010).", "limits": "There is no silicon channel, gate metal or fixed charge, and the layer was put at the interface by hand. The potentials have no explicit long-range electrostatics. PET-MAD's energies favour large dipoles more than r²SCAN's do, so it probably exaggerates differences between layers. The slab's free faces can set its gap. The melt's height is fixed by an assumed volume for each oxide, which the added thickness mostly repeats.", "note": "This is one small glass. Its step scatters from glass to glass by 0.6 to 1.2 V, depending on the layer, so only the mean of many is a prediction. A state's shares are as our DFT code divides it among the atoms, and another division would give other shares.", "caution": "Some of these results are doubtful; see the notes after them.", "zero_of_the_shifts": "The blank only adds HfO₂ to HfO₂, which should shift nothing, yet its vacuum step lies 0.26 ± 0.05 V from that of the stack with no layer, for an unknown cause. So the zero of these shifts is unsure by about that much, and those from the blank were mostly more negative than the measured ones. This layer's mean shift is negative from the blank and positive from the stack with no layer, so the calculation doesn't show which way it moves a threshold.", "threshold_shift_of_all_cells_V": {"mean": -0.199, "standard_error": 0.074, "cells": 127, "mean_from_the_stack_with_no_layer": 0.061}, "r2SCAN": {"vacuum_step_hafnia_less_silica_eV": -0.616, "slab_gap_eV": 3.582, "highest_filled_state_shares": {"O": 0.95, "Si": 0.0, "Hf": 0.04, "Ho": 0.0, "Ti": 0.0}, "lowest_empty_state_shares": {"O": 0.21, "Si": 0.02, "Hf": 0.0, "Ho": 0.02, "Ti": 0.75}, "threshold_shift_V": -0.487, "largest_force_left_eV_per_angstrom": 0.15, "dopants": {"Ho": {"effective_coordination_number": 5.31, "oxygen_bond_angstrom": 2.252, "share_of_its_oxygens_on_Si": 0.48, "share_of_its_oxygens_on_Hf": 0.48}, "Ti": {"effective_coordination_number": 4.03, "oxygen_bond_angstrom": 1.845, "share_of_its_oxygens_on_Si": 0.33, "share_of_its_oxygens_on_Hf": 0.44}}, "Si_O_Si_bridges": 41, "oxygens_on_one_Si": 14, "O_O_bonds": 0}, "structure_from_the_learned_potentials": {"cell_angstrom": [10.5, 10.5, 29.0], "elements": "O Si O Si O O Si Si O Si O Si O O O O Si O O O O Si Si O O O Si O O O O O Si O O O O Si O O O O Si O O Si Si Si O O O Si O O Si O O O O O O Si Si O O O O O Si Si Si Si O O O O O Hf O Hf O Hf O O O O Hf O O O Hf O O O Hf Hf O O O O O Hf O O O Hf O O O O O Hf Hf Hf Hf Hf Hf O O Hf O O O O Hf Hf O Hf O O Hf O Hf O O O O Hf Hf Hf O O O O Ho O O Ti O O Ho Ho O O Ti O Ho O O O O Ho Ho O O", "tags": "110001111000001110101000011001101010100010010100000011001001111111111100121211121111221212211211111221221222122112122122212212122222111122121211111111111111111111111", "positions_angstrom": [[8.689, 0.572, 11.857], [7.427, 3.608, 10.824], [5.775, 4.204, 5.463], [0.482, 7.724, 6.107], [7.397, 4.171, 7.473], [2.433, 3.995, 9.999], [7.544, 9.971, 11.589], [4.067, 7.219, 11.193], [9.739, 6.332, 13.593], [7.151, 4.893, 6.026], [1.87, 5.605, 8.342], [2.647, 4.184, 8.352], [4.549, 8.046, 6.364], [10.038, 4.964, 7.338], [6.843, 2.602, 9.585], [7.413, 5.07, 10.11], [6.519, 6.363, 9.659], [0.224, 9.252, 5.562], [7.594, 7.583, 9.525], [6.677, 8.81, 7.477], [6.395, 3.311, 12.034], [1.114, 0.074, 6.015], [10.056, 5.0, 5.707], [2.691, 8.866, 8.268], [0.391, 0.531, 7.383], [2.181, 8.988, 15.8], [2.396, 10.26, 14.824], [0.072, 7.45, 7.682], [1.223, 1.496, 5.234], [0.17, 5.742, 9.982], [0.13, 3.919, 14.438], [8.544, 4.627, 5.202], [3.179, 9.693, 9.608], [0.797, 4.043, 5.226], [3.308, 1.426, 12.053], [3.434, 2.932, 5.518], [7.041, 10.081, 10.004], [5.918, 7.465, 6.996], [4.088, 4.281, 7.617], [10.306, 6.548, 5.224], [2.674, 6.47, 10.923], [8.363, 1.619, 7.568], [0.286, 5.98, 8.363], [8.94, 3.107, 11.19], [2.669, 10.062, 6.068], [0.57, 5.349, 13.774], [9.507, 0.617, 8.19], [7.537, 9.067, 8.823], [5.611, 6.534, 8.288], [2.092, 7.518, 6.055], [8.942, 9.605, 8.295], [4.738, 3.371, 6.421], [8.052, 8.508, 11.995], [9.871, 1.239, 9.62], [7.131, 2.637, 7.958], [1.788, 3.089, 7.48], [1.113, 4.902, 12.265], [5.706, 2.26, 7.191], [6.842, 6.506, 6.059], [1.659, 6.109, 14.667], [4.098, 0.478, 9.363], [9.691, 1.644, 11.163], [5.238, 6.812, 13.945], [5.374, 6.348, 10.79], [6.775, 6.316, 13.594], [4.118, 8.621, 10.42], [6.197, 10.456, 12.365], [0.62, 1.547, 11.898], [1.951, 0.572, 11.954], [1.587, 5.259, 10.778], [1.808, 2.898, 5.842], [3.081, 8.616, 6.702], [8.934, 0.209, 20.112], [2.005, 9.04, 23.794], [3.964, 0.533, 17.97], [5.506, 9.038, 23.789], [7.308, 5.507, 18.173], [0.271, 6.948, 19.636], [8.97, 8.031, 19.943], [3.756, 2.64, 23.356], [5.616, 2.74, 19.844], [3.72, 1.664, 19.695], [7.211, 8.371, 18.124], [3.786, 3.173, 18.316], [3.758, 4.11, 21.965], [7.258, 4.108, 21.974], [5.624, 4.163, 18.332], [2.014, 6.597, 23.738], [2.038, 5.504, 20.107], [0.255, 4.112, 21.977], [7.255, 2.636, 23.36], [8.08, 3.628, 15.623], [7.241, 0.397, 17.97], [9.005, 6.596, 23.745], [3.694, 6.898, 19.596], [1.937, 4.262, 18.313], [1.864, 2.788, 19.733], [5.091, 7.94, 15.106], [2.099, 3.512, 16.419], [2.009, 3.788, 23.785], [7.26, 1.383, 21.774], [5.513, 9.464, 18.515], [3.764, 6.638, 21.779], [0.248, 1.386, 21.779], [2.004, 8.018, 19.738], [5.508, 5.227, 22.262], [0.253, 9.358, 21.98], [7.259, 6.636, 21.783], [7.397, 2.971, 18.063], [3.754, 9.358, 21.973], [9.004, 3.787, 23.793], [8.998, 4.324, 18.545], [0.343, 2.566, 15.816], [3.757, 7.889, 23.366], [0.224, 1.604, 19.646], [0.255, 7.891, 23.373], [9.006, 5.228, 22.269], [2.059, 0.312, 20.064], [5.507, 1.344, 23.726], [7.256, 7.888, 23.37], [3.755, 1.383, 21.774], [9.031, 2.799, 19.938], [7.258, 9.355, 21.975], [5.507, 6.594, 23.739], [9.0, 9.444, 18.465], [0.254, 2.64, 23.364], [5.413, 5.506, 19.978], [5.507, 10.472, 22.256], [0.258, 6.639, 21.788], [9.004, 9.039, 23.798], [2.004, 10.475, 22.262], [5.503, 3.786, 23.786], [7.216, 6.916, 19.659], [5.523, 0.226, 20.108], [5.474, 8.04, 19.958], [8.986, 5.52, 20.155], [2.004, 1.348, 23.73], [9.004, 10.475, 22.263], [7.295, 1.607, 19.672], [2.009, 5.228, 22.263], [5.369, 3.698, 16.368], [9.002, 1.345, 23.736], [1.716, 1.091, 15.536], [3.937, 8.303, 17.951], [5.987, 9.951, 14.496], [1.941, 10.097, 10.621], [0.059, 8.245, 18.014], [8.303, 7.471, 13.513], [4.572, 5.464, 14.506], [7.867, 8.668, 14.688], [3.155, 6.899, 15.917], [5.097, 1.418, 10.982], [0.086, 0.315, 18.153], [4.372, 7.511, 12.756], [7.699, 2.015, 16.315], [3.967, 0.221, 14.881], [1.934, 9.525, 18.084], [6.341, 1.53, 15.173], [9.245, 1.262, 15.89], [3.416, 5.734, 17.884], [1.835, 10.13, 13.302], [6.354, 4.03, 14.39], [3.83, 2.109, 16.263], [10.495, 3.01, 17.833], [0.208, 5.492, 18.198]]}, "structure_after_r2SCAN": {"cell_angstrom": [10.5, 10.5, 29.0], "elements": "O Si O Si O O Si Si O Si O Si O O O O Si O O O O Si Si O O O Si O O O O O Si O O O O Si O O O O Si O O Si Si Si O O O Si O O Si O O O O O O Si Si O O O O O Si Si Si Si O O O O O Hf O Hf O Hf O O O O Hf O O O Hf O O O Hf Hf O O O O O Hf O O O Hf O O O O O Hf Hf Hf Hf Hf Hf O O Hf O O O O Hf Hf O Hf O O Hf O Hf O O O O Hf Hf Hf O O O O Ho O O Ti O O Ho Ho O O Ti O Ho O O O O Ho Ho O O", "tags": "110001111000001110101000011001101010100010010100000011001001111111111100121211121111221212211211111221221222122112122122212212122222111122121211111111111111111111111", "positions_angstrom": [[8.505, 0.56, 11.834], [7.266, 3.607, 10.823], [5.775, 4.204, 5.463], [0.482, 7.724, 6.107], [7.397, 4.171, 7.473], [2.453, 4.019, 10.005], [7.33, 9.992, 11.558], [3.979, 7.358, 11.27], [9.39, 6.214, 13.367], [7.151, 4.893, 6.026], [1.87, 5.605, 8.342], [2.647, 4.184, 8.352], [4.549, 8.046, 6.364], [10.038, 4.964, 7.338], [6.771, 2.604, 9.564], [7.257, 5.088, 10.168], [6.466, 6.426, 9.688], [0.224, 9.252, 5.562], [7.606, 7.58, 9.519], [6.677, 8.81, 7.477], [6.167, 3.306, 11.976], [1.114, 0.074, 6.015], [10.056, 5.0, 5.707], [2.691, 8.866, 8.268], [0.391, 0.531, 7.383], [1.588, 8.588, 15.325], [1.88, 9.893, 14.445], [0.072, 7.45, 7.682], [1.223, 1.496, 5.234], [0.173, 5.766, 9.974], [-0.575, 3.64, 13.971], [8.544, 4.627, 5.202], [3.076, 9.8, 9.547], [0.797, 4.043, 5.226], [3.076, 1.363, 12.021], [3.434, 2.932, 5.518], [6.964, 10.073, 9.95], [5.918, 7.465, 6.996], [4.088, 4.281, 7.617], [10.306, 6.548, 5.224], [2.653, 6.457, 11.086], [8.363, 1.619, 7.568], [0.286, 5.98, 8.363], [8.767, 3.108, 11.204], [2.669, 10.062, 6.068], [0.088, 5.088, 13.591], [9.507, 0.617, 8.19], [7.537, 9.067, 8.823], [5.611, 6.534, 8.288], [2.092, 7.518, 6.055], [8.942, 9.605, 8.295], [4.738, 3.371, 6.421], [7.718, 8.512, 12.044], [9.788, 1.26, 9.629], [7.131, 2.637, 7.958], [1.788, 3.089, 7.48], [0.958, 4.799, 12.201], [5.706, 2.26, 7.191], [6.842, 6.506, 6.059], [1.068, 5.663, 14.705], [4.056, 0.541, 9.316], [9.506, 1.647, 11.162], [5.029, 6.815, 14.027], [5.31, 6.574, 10.796], [6.527, 6.23, 13.706], [3.856, 8.776, 10.558], [5.947, 10.507, 12.229], [0.422, 1.549, 11.922], [1.715, 0.537, 11.774], [1.563, 5.258, 10.798], [1.808, 2.898, 5.842], [3.081, 8.616, 6.702], [8.064, -0.222, 19.547], [1.15, 8.604, 23.243], [3.151, 0.092, 17.432], [4.65, 8.602, 23.239], [6.404, 5.128, 17.618], [-0.598, 6.491, 19.08], [8.155, 7.61, 19.397], [2.901, 2.204, 22.806], [4.724, 2.313, 19.404], [2.884, 1.204, 19.15], [6.388, 7.985, 17.639], [2.963, 2.705, 17.785], [2.903, 3.674, 21.415], [6.402, 3.672, 21.424], [4.724, 3.793, 17.908], [1.159, 6.161, 23.188], [1.198, 5.063, 19.56], [-0.6, 3.677, 21.427], [6.4, 2.2, 22.81], [7.602, 3.386, 15.648], [6.515, 0.04, 17.286], [8.15, 6.16, 23.195], [2.845, 6.483, 19.127], [1.116, 3.835, 17.803], [1.037, 2.352, 19.2], [4.785, 7.844, 15.251], [1.36, 3.115, 15.897], [1.154, 3.352, 23.235], [6.404, 0.947, 21.224], [4.649, 8.993, 17.922], [2.908, 6.202, 21.229], [-0.607, 0.951, 21.229], [1.127, 7.576, 19.216], [4.653, 4.791, 21.712], [-0.602, 8.922, 21.43], [6.403, 6.2, 21.233], [6.427, 2.557, 17.628], [2.899, 8.922, 21.423], [8.148, 3.351, 23.243], [8.129, 3.889, 17.864], [-0.351, 2.197, 15.285], [2.902, 7.453, 22.816], [-0.618, 1.182, 19.09], [-0.6, 7.455, 22.823], [8.15, 4.792, 21.719], [1.209, -0.136, 19.508], [4.652, 0.908, 23.175], [6.4, 7.452, 22.82], [2.899, 0.947, 21.224], [8.192, 2.365, 19.304], [6.402, 8.919, 21.425], [4.652, 6.158, 23.189], [8.182, 9.005, 17.89], [-0.601, 2.204, 22.813], [4.596, 5.093, 19.526], [4.651, 10.036, 21.706], [-0.598, 6.203, 21.238], [8.148, 8.603, 23.247], [1.149, 10.039, 21.712], [4.648, 3.35, 23.236], [6.396, 6.499, 19.129], [4.726, -0.228, 19.514], [4.624, 7.617, 19.403], [8.115, 5.083, 19.555], [1.148, 0.912, 23.18], [8.149, 10.04, 21.713], [6.425, 1.182, 19.15], [1.153, 4.793, 21.713], [4.558, 3.445, 15.882], [8.146, 0.909, 23.186], [1.074, 0.699, 15.052], [3.03, 7.856, 17.496], [5.498, 9.782, 14.254], [1.716, 10.303, 10.308], [-0.767, 7.799, 17.452], [8.014, 7.432, 13.527], [4.178, 5.49, 14.268], [7.509, 8.586, 14.725], [2.669, 6.564, 15.627], [4.884, 1.511, 10.997], [-0.748, -0.117, 17.598], [4.391, 7.738, 12.816], [7.08, 1.57, 15.974], [3.447, -0.132, 14.594], [1.071, 9.083, 17.586], [5.791, 1.424, 14.735], [8.549, 0.908, 15.251], [2.765, 5.245, 17.455], [1.532, 9.816, 12.857], [5.923, 3.918, 14.31], [3.098, 1.802, 15.771], [9.746, 2.557, 17.291], [-0.618, 5.04, 17.643]]}, "notes_on_the_results": {"known_limit": "Where our DFT code holds a lanthanide's 4f shell in the core, it uses pslibrary's PAW files with an added f projector. That projector was set by agreement with VASP, so a repeat in VASP isn't wholly independent. "}, "run_times": ["melt and quench of 2 cells with the learned potential PET-MAD, 64 runs (165 atoms): 2,099 to 6,058 s each on 4 vCPUs (AMD EPYC, Intel Xeon).", "r²SCAN relaxation in our DFT code, 128 runs (165 atoms): 140 to 911 s each on 16 vCPUs (AMD EPYC, Intel Xeon).", "HSE06 single point in our DFT code, 4 runs (165 atoms): 481 to 736 s each on 16 vCPUs (AMD EPYC)."]}